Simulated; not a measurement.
{"series": "Ions by the loss of X from B(OH)2X, in the gas", "what_changes": "the ligand X", "about": "These values are gathered from the members' own records, and the series may have further members that aren't given here. A pair of members is compared in the methods that have both. The methods disagree on it if two put it in opposite orders, each by more than any stated margin, and it's otherwise too close to tell if one is within that margin. Signs are counted likewise. A percentage is null where the mean size is within the margin. Agreement between methods doesn't show that they're right.", "quantities": [{"quantity": "the threshold at 0 K of dissociative attachment, with the electron on what is lost, in eV", "methods_and_checks": ["A threshold is the least energy that an electron has to bring for the parts at rest, with no barrier or resonance calculated, and a negative one means that the step gives out energy. Single points in PySCF, in a triple-zeta basis with diffuse functions (quadruple zeta for CCSD(T)), on ωB97X-D3(BJ) structures, with a shared spin–orbit shift and, unless the value is vertical, zero-point energy. A member may never have been made. Each ion has the lowest form that any start reached. Other isomers weren't searched for, and may lie lower. Thresholds of attachment aren't checked against measurements."], "members": [{"member": "e⁻ + BH(OH)2 → B(OH)2 + H⁻ (X = H)", "ωB97M-V": 3.79, "PBE0-D3(BJ)": 3.74, "r²SCAN-D4": 3.61, "B2GP-PLYP-D3(BJ)": 3.94, "CCSD(T)": 3.8}, {"member": "e⁻ + BMe(OH)2 → B(OH)2 + CH3⁻ (X = Me)", "ωB97M-V": 4.51, "PBE0-D3(BJ)": 4.44, "r²SCAN-D4": 4.28, "B2GP-PLYP-D3(BJ)": 4.45, "CCSD(T)": 4.42}, {"member": "e⁻ + BF(OH)2 → B(OH)2 + F⁻ (X = F)", "ωB97M-V": 3.93, "PBE0-D3(BJ)": 3.81, "r²SCAN-D4": 3.76, "B2GP-PLYP-D3(BJ)": 3.81, "CCSD(T)": 3.89}, {"member": "e⁻ + BCl(OH)2 → B(OH)2 + Cl⁻ (X = Cl)", "ωB97M-V": 1.71, "PBE0-D3(BJ)": 1.63, "r²SCAN-D4": 1.53, "B2GP-PLYP-D3(BJ)": 1.62, "CCSD(T)": 1.67}, {"member": "e⁻ + B(OH)3 → B(OH)2 + OH⁻ (X = OH, hydroxo)", "ωB97M-V": 4.62, "PBE0-D3(BJ)": 4.53, "r²SCAN-D4": 4.41, "B2GP-PLYP-D3(BJ)": 4.49, "CCSD(T)": 4.52}], "agreement": {"margin": 0.05, "all methods": {"on_each_member's_sign": {"agree": 5, "disagree": 0}, "on_each_pair's_order": {"agree": 8, "disagree": 1, "too_close_to_tell": 1}}, "PBE0-D3(BJ) against ωB97M-V": {"on_each_member's_sign": {"agree": 5, "disagree": 0}, "on_each_pair's_order": {"agree": 10, "disagree": 0}, "mean_difference": -0.082, "mean_absolute_difference_as_percent_of_the_mean_size": 2.2, "mean_absolute_difference_in_changes_between_members_as_percent_of_their_mean_size": 2.4}, "r²SCAN-D4 against ωB97M-V": {"on_each_member's_sign": {"agree": 5, "disagree": 0}, "on_each_pair's_order": {"agree": 10, "disagree": 0}, "mean_difference": -0.194, "mean_absolute_difference_as_percent_of_the_mean_size": 5.2, "mean_absolute_difference_in_changes_between_members_as_percent_of_their_mean_size": 2.3}, "B2GP-PLYP-D3(BJ) against ωB97M-V": {"on_each_member's_sign": {"agree": 5, "disagree": 0}, "on_each_pair's_order": {"agree": 8, "disagree": 1, "too_close_to_tell": 1}, "mean_difference": -0.05, "mean_absolute_difference_as_percent_of_the_mean_size": 3.0, "mean_absolute_difference_in_changes_between_members_as_percent_of_their_mean_size": 9.5}, "CCSD(T) against ωB97M-V": {"on_each_member's_sign": {"agree": 5, "disagree": 0}, "on_each_pair's_order": {"agree": 10, "disagree": 0}, "mean_difference": -0.052, "mean_absolute_difference_as_percent_of_the_mean_size": 1.5, "mean_absolute_difference_in_changes_between_members_as_percent_of_their_mean_size": 4.1}}}, {"quantity": "the threshold at 0 K of dissociative ionisation, in eV", "methods_and_checks": ["A threshold is the least energy that an electron has to bring for the parts at rest, with no barrier or resonance calculated, and a negative one means that the step gives out energy. Single points in PySCF, in a triple-zeta basis with diffuse functions (quadruple zeta for CCSD(T)), on ωB97X-D3(BJ) structures, with a shared spin–orbit shift and, unless the value is vertical, zero-point energy. A member may never have been made. Each ion has the lowest form that any start reached. Other isomers weren't searched for, and may lie lower. The check that follows covers only the members that are marked as within it. On 16 measured thresholds of dissociative ionisation (of halomethanes, three hydrides and three carbonyls), ωB97M-V is off by a mean of 0.25 eV (2.1%), which passes the limit of 3% that was set beforehand, as do its trends."], "members": [{"member": "e⁻ + BH(OH)2 → B(OH)2⁺ + H + 2 e⁻ (X = H)", "ωB97M-V": 11.19, "PBE0-D3(BJ)": 11.18, "r²SCAN-D4": 11.2, "B2GP-PLYP-D3(BJ)": 11.19, "CCSD(T)": 11.34}, {"member": "e⁻ + BMe(OH)2 → B(OH)2⁺ + CH3 + 2 e⁻ (X = Me)", "ωB97M-V": 11.2, "PBE0-D3(BJ)": 11.22, "r²SCAN-D4": 11.06, "B2GP-PLYP-D3(BJ)": 11.14, "CCSD(T)": 11.29}, {"member": "e⁻ + BF(OH)2 → B(OH)2⁺ + F + 2 e⁻ (X = F)", "ωB97M-V": 13.9, "PBE0-D3(BJ)": 13.89, "r²SCAN-D4": 13.96, "B2GP-PLYP-D3(BJ)": 13.91, "CCSD(T)": 14.05}, {"member": "e⁻ + BCl(OH)2 → B(OH)2⁺ + Cl + 2 e⁻ (X = Cl)", "ωB97M-V": 11.93, "PBE0-D3(BJ)": 12.0, "r²SCAN-D4": 12.02, "B2GP-PLYP-D3(BJ)": 11.88, "CCSD(T)": 12.0}, {"member": "e⁻ + B(OH)3 → B(OH)2⁺ + OH + 2 e⁻ (X = OH, hydroxo)", "ωB97M-V": 12.96, "PBE0-D3(BJ)": 12.96, "r²SCAN-D4": 12.94, "B2GP-PLYP-D3(BJ)": 12.98, "CCSD(T)": 13.11}], "agreement": {"margin": 0.05, "all methods": {"on_each_member's_sign": {"agree": 5, "disagree": 0}, "on_each_pair's_order": {"agree": 9, "disagree": 0, "too_close_to_tell": 1}}, "PBE0-D3(BJ) against ωB97M-V": {"on_each_member's_sign": {"agree": 5, "disagree": 0}, "on_each_pair's_order": {"agree": 9, "disagree": 0, "too_close_to_tell": 1}, "mean_difference": 0.014, "mean_absolute_difference_as_percent_of_the_mean_size": 0.2, "mean_absolute_difference_in_changes_between_members_as_percent_of_their_mean_size": 2.6}, "r²SCAN-D4 against ωB97M-V": {"on_each_member's_sign": {"agree": 5, "disagree": 0}, "on_each_pair's_order": {"agree": 9, "disagree": 0, "too_close_to_tell": 1}, "mean_difference": 0.0, "mean_absolute_difference_as_percent_of_the_mean_size": 0.5, "mean_absolute_difference_in_changes_between_members_as_percent_of_their_mean_size": 7.5}, "B2GP-PLYP-D3(BJ) against ωB97M-V": {"on_each_member's_sign": {"agree": 5, "disagree": 0}, "on_each_pair's_order": {"agree": 9, "disagree": 0, "too_close_to_tell": 1}, "mean_difference": -0.016, "mean_absolute_difference_as_percent_of_the_mean_size": 0.2, "mean_absolute_difference_in_changes_between_members_as_percent_of_their_mean_size": 3.1}, "CCSD(T) against ωB97M-V": {"on_each_member's_sign": {"agree": 5, "disagree": 0}, "on_each_pair's_order": {"agree": 9, "disagree": 0, "too_close_to_tell": 1}, "mean_difference": 0.122, "mean_absolute_difference_as_percent_of_the_mean_size": 1.0, "mean_absolute_difference_in_changes_between_members_as_percent_of_their_mean_size": 3.1}}}, {"quantity": "the threshold at 0 K of dissociative attachment, with the electron on what remains, in eV", "methods_and_checks": ["A threshold is the least energy that an electron has to bring for the parts at rest, with no barrier or resonance calculated, and a negative one means that the step gives out energy. Single points in PySCF, in a triple-zeta basis with diffuse functions (quadruple zeta for CCSD(T)), on ωB97X-D3(BJ) structures, with a shared spin–orbit shift and, unless the value is vertical, zero-point energy. A member may never have been made. Each ion has the lowest form that any start reached. Other isomers weren't searched for, and may lie lower. Thresholds of attachment aren't checked against measurements."], "members": [{"member": "e⁻ + BH(OH)2 → B(OH)2⁻ + H (X = H)", "ωB97M-V": 3.99, "PBE0-D3(BJ)": 3.99, "r²SCAN-D4": 4.01, "B2GP-PLYP-D3(BJ)": 4.05, "CCSD(T)": 3.96}, {"member": "e⁻ + BMe(OH)2 → B(OH)2⁻ + CH3 (X = Me)", "ωB97M-V": 4.0, "PBE0-D3(BJ)": 4.04, "r²SCAN-D4": 3.87, "B2GP-PLYP-D3(BJ)": 4.0, "CCSD(T)": 3.91}, {"member": "e⁻ + BF(OH)2 → B(OH)2⁻ + F (X = F)", "ωB97M-V": 6.7, "PBE0-D3(BJ)": 6.7, "r²SCAN-D4": 6.77, "B2GP-PLYP-D3(BJ)": 6.77, "CCSD(T)": 6.67}, {"member": "e⁻ + BCl(OH)2 → B(OH)2⁻ + Cl (X = Cl)", "ωB97M-V": 4.73, "PBE0-D3(BJ)": 4.81, "r²SCAN-D4": 4.83, "B2GP-PLYP-D3(BJ)": 4.73, "CCSD(T)": 4.63}, {"member": "e⁻ + B(OH)3 → B(OH)2⁻ + OH (X = OH, hydroxo)", "ωB97M-V": 5.76, "PBE0-D3(BJ)": 5.78, "r²SCAN-D4": 5.75, "B2GP-PLYP-D3(BJ)": 5.83, "CCSD(T)": 5.74}], "agreement": {"margin": 0.05, "all methods": {"on_each_member's_sign": {"agree": 5, "disagree": 0}, "on_each_pair's_order": {"agree": 9, "disagree": 0, "too_close_to_tell": 1}}, "PBE0-D3(BJ) against ωB97M-V": {"on_each_member's_sign": {"agree": 5, "disagree": 0}, "on_each_pair's_order": {"agree": 9, "disagree": 0, "too_close_to_tell": 1}, "mean_difference": 0.028, "mean_absolute_difference_as_percent_of_the_mean_size": 0.6, "mean_absolute_difference_in_changes_between_members_as_percent_of_their_mean_size": 2.8}, "r²SCAN-D4 against ωB97M-V": {"on_each_member's_sign": {"agree": 5, "disagree": 0}, "on_each_pair's_order": {"agree": 9, "disagree": 0, "too_close_to_tell": 1}, "mean_difference": 0.01, "mean_absolute_difference_as_percent_of_the_mean_size": 1.3, "mean_absolute_difference_in_changes_between_members_as_percent_of_their_mean_size": 7.5}, "B2GP-PLYP-D3(BJ) against ωB97M-V": {"on_each_member's_sign": {"agree": 5, "disagree": 0}, "on_each_pair's_order": {"agree": 9, "disagree": 0, "too_close_to_tell": 1}, "mean_difference": 0.04, "mean_absolute_difference_as_percent_of_the_mean_size": 0.8, "mean_absolute_difference_in_changes_between_members_as_percent_of_their_mean_size": 2.9}, "CCSD(T) against ωB97M-V": {"on_each_member's_sign": {"agree": 5, "disagree": 0}, "on_each_pair's_order": {"agree": 9, "disagree": 0, "too_close_to_tell": 1}, "mean_difference": -0.054, "mean_absolute_difference_as_percent_of_the_mean_size": 1.1, "mean_absolute_difference_in_changes_between_members_as_percent_of_their_mean_size": 3.1}}}]}